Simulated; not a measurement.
{"formula": "RbAgZrBr6", "space_group": "P-31c", "property": "electric field gradients and quadrupole couplings", "method": {"name": "r²SCAN+rVV10", "program": "dft", "known_error": "In our tests on 74 crystals, 83 quadrupole couplings of various elements lay typically 10% from the measured ones, and within 25% four times in five, though small ones can be far off."}, "notes": ["The gradients are for atoms at rest. Vzz is the tensor's principal value of largest size. A coupling is the size of eQVzz/h, for the isotope's tabulated quadrupole moment Q (Stone, IAEA, INDC(NDS)-0833, 2021).", "The remaining notes are on the crystal's structure and ground state.", "r²SCAN+rVV10 puts Cu's and Ag's filled d levels too high, so such a compound's gap is typically 1 to 2 eV too narrow, and can close."], "values": {"sites": {"Rb": {"Vzz_1e21_V_per_m2": -0.47, "asymmetry": 0.0, "isotope": "87Rb", "quadrupole_coupling_size_MHz": 1.52, "highest_NQR_line_MHz": 0.758}, "Ag": {"Vzz_1e21_V_per_m2": 0.59, "asymmetry": 0.0}, "Zr": {"Vzz_1e21_V_per_m2": -1.01, "asymmetry": 0.0, "isotope": "91Zr", "quadrupole_coupling_size_MHz": 4.31, "highest_NQR_line_MHz": 1.29}, "Br": {"Vzz_1e21_V_per_m2": 12.6, "asymmetry": 0.49, "Vzz_axis": "towards a neighbouring Zr", "isotope": "79Br", "quadrupole_coupling_size_MHz": 94.1, "highest_NQR_line_MHz": 48.8}}}, "structure": {"cell": {"a": 7.224, "c": 13.992}, "sites": [["Rb", "2b", 0, 0, 0], ["Ag", "2c", "1/3", "2/3", 0.25], ["Zr", "2d", "2/3", "1/3", 0.25], ["Br", "12i", 0.0229, 0.3888, 0.6391]], "relaxed_in": "r²SCAN+rVV10", "starting_structure": "a calculated one from the Alexandria database"}, "ground_state": {"method": "r²SCAN+rVV10", "program": "dft", "energy_above_hull_meV_per_atom": 54, "magnetic_order": "none"}, "notes_on_the_results": {"notes": ["By Löwdin's projections, Br's p orbital along the axis of Vzz holds 1.73 electrons, and the two across it 1.86 each on average. These counts move charge from anions to cations, so they compare only between sites with like neighbours, and to about 0.03 electron. In our tests an imbalance of under 0.2 electron followed the gradient poorly."]}, "run_times": {"this_property": ["r²SCAN+rVV10 single point with electric field gradients (18 atoms, 75 k-points): 15 s on 16 vCPUs (Intel Xeon).", "r²SCAN+rVV10 single point (18 atoms, 75 k-points): 18 s on 16 vCPUs (Intel Xeon).", "Together these used 8.8 vCPU-minutes."]}}